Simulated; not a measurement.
{"formula": "LuMoO4Br", "space_group": "P-1", "property": "elastic stiffness", "method": {"name": "r²SCAN, from the stresses under strains of about 1% with the atoms relaxed, at 0 K", "program": "dft", "known_error": "In our tests of r²SCAN on semiconductors and insulators without moments, the bulk modulus was typically 6% from the measured one (167 crystals), and the shear modulus 4%, mostly too high (57)."}, "notes": ["The constants are the independent ones, in Voigt's notation, with x along a and y in the plane of a and b.", "The first three moduli are a polycrystal's, as Hill's means of Reuss's and Voigt's bounds, and they give the sound speeds and the Debye temperature. The hydrostatic bulk modulus is a single crystal's, in the limit of zero pressure. The minimum conductivity is Cahill's estimate of what vibrations alone would carry in the same solid fully disordered, at high temperature, and isn't the crystal's.", "An elastically stable crystal can still have unstable vibrations.", "The remaining notes are on the crystal's structure and ground state.", "The gap in r²SCAN is typically 20 to 30% too narrow, by our tests."], "structure": {"cell": {"a": 6.898, "b": 7.149, "c": 10.682, "alpha": 102.41, "beta": 108.07, "gamma": 95.56}, "sites": [["Lu", "2i", 0.1231, 0.3335, 0.2339], ["Lu", "2i", 0.1693, 0.0949, 0.7308], ["Mo", "2i", 0.2249, 0.8171, 0.1342], ["Mo", "2i", 0.2713, 0.582, 0.6269], ["O", "2i", 0.0893, 0.0093, 0.1859], ["O", "2i", 0.1546, 0.625, 0.1992], ["O", "2i", 0.1569, 0.7754, 0.7043], ["O", "2i", 0.1517, 0.7365, 0.9571], ["O", "2i", 0.1669, 0.5006, 0.4477], ["O", "2i", 0.2295, 0.3877, 0.6969], ["O", "2i", 0.4622, 0.3468, 0.331], ["O", "2i", 0.4932, 0.8952, 0.204], ["Br", "2i", 0.2345, 0.9881, 0.4776], ["Br", "2i", 0.3132, 0.2782, 0.0148]], "relaxed_in": "r²SCAN", "starting_structure": "a calculated one from the Materials Project"}, "values": {"bulk_modulus_GPa": 62.5, "shear_modulus_GPa": 28.5, "young_modulus_GPa": 74.2, "poisson_ratio": 0.3, "elastically_stable": true, "elastic_constants_GPa": {"C11": 105, "C12": 31.1, "C13": 40.4, "C22": 142, "C23": 27.5, "C33": 123, "C44": 17.7, "C55": 28.3, "C66": 20.5, "C14": 2.0, "C15": 5.1, "C16": 3.3, "C24": 5.6, "C25": -3.2, "C26": 1.4, "C34": 3.1, "C35": 3.4, "C36": 1.6, "C45": 1.2, "C46": 1.4, "C56": 5.7}, "density_g_per_cm3": 5.72, "hydrostatic_bulk_modulus_GPa": 61.8, "bulk_modulus_bounds_GPa": [61.8, 63.1], "shear_modulus_bounds_GPa": [25.7, 31.3], "universal_anisotropy_index": 1.1, "bulk_over_shear_modulus": 2.19, "young_moduli_along_x_y_z_GPa": [87.6, 128, 105], "linear_compressibilities_along_x_y_z_per_TPa": [6.24, 4.8, 5.14], "longitudinal_sound_speed_km_per_s": 4.19, "transverse_sound_speed_km_per_s": 2.23, "mean_sound_speed_km_per_s": 2.49, "debye_temperature_K": 288, "minimum_lattice_thermal_conductivity_W_per_m_K": 0.72}, "ground_state": {"method": "r²SCAN", "program": "dft", "energy_above_hull_meV_per_atom": 0, "magnetic_order": "none"}, "run_times": {"this_property": ["r²SCAN relaxation in a fixed cell for the elastic constants, 13 runs (28 atoms, 48 k-points): from 32 s to 83 s (both of those: 6 steps) on 16 vCPUs, summing to 12 min."]}}